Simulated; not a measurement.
{"formula": "Zr6C3O2", "space_group": "C2/m", "property": "orbital make-up of the electronic states", "method": {"name": "r²SCAN, with Löwdin's projections of the states", "program": "our DFT code", "known_error": "In our tests on 61 crystals, our DFT code and VASP agreed within 0.05 eV on a centre and 1 point on a share nine times in ten, but another choice of orbitals often changes a share by 10 to 60% of itself, and typically moves a centre by 0.1 eV, or by 0.3 for an early metal's d and 0.7 for a metal's p."}, "notes": ["Our DFT code projects the states on free atoms' orbitals, made orthogonal by Löwdin's method, and our own script averages over energy, so counts and shares are approximate.", "A shell's centre is the mean energy of the middle 80% of its filled states, over all its element's atoms, and its marks are the means around their 10% and 90% points. Its count includes its share of the bonds, so a formally empty shell has one too.", "What a shell has below the lowest energy that is counted, as in the 2s bands of N, O and F, is left out, so its count can be short.", "Energies are from the Fermi level, and states are counted down to −12 eV. A shell may have gaps between its marks, so its centre is a mean and needn't be a level. Weight in a distant band can pull a mark far out, and the centre too.", "Densities of states are of both spins, and are converged to about 5%, except beside narrow peaks and in dips. Those at the Fermi level are averaged over about 0.1 eV, so beside a steep edge they take in its tail.", "The rest of the states lies in shells that aren't named, such as most elements' outer s, or in no orbital, as between the atoms. Most metals' empty p shells aren't projected on, so their neighbours' counts and shares take in part of that weight."], "structure": {"cell": {"a": 5.715, "b": 9.884, "c": 5.693, "beta": 109.53}, "sites": [["Zr", "4i", 0.2482, 0, 0.7676], ["Zr", "8j", 0.2426, 0.1708, 0.2394], ["C", "2a", 0, 0, 0], ["C", "4g", 0, 0.3332, 0], ["O", "4h", 0, 0.1653, 0.5]], "relaxed_in": "r²SCAN", "starting_structure": "a calculated one from the Alexandria database"}, "values": {"filled_shells": {"Zr 4d": {"electrons_per_atom": 2.8, "centre_eV": -3.37, "lower_mark_eV": -8.6, "upper_mark_eV": -0.7}, "C 2p": {"electrons_per_atom": 3.3, "centre_eV": -3.72, "lower_mark_eV": -4.7, "upper_mark_eV": -2.8}, "O 2p": {"electrons_per_atom": 4.9, "centre_eV": -6.89, "lower_mark_eV": -7.4, "upper_mark_eV": -5.2}}, "states_at_the_fermi_level_per_eV_per_atom": 0.27, "mean_states_per_eV_per_atom_in_ranges_from_the_fermi_level": {"−1.5 to 0 eV": 0.3, "−0.3 to 0 eV": 0.24, "0 to 0.3 eV": 0.28, "0 to 1.5 eV": 0.41}, "shares_at_the_fermi_level_percent": {"Zr 4d": 83, "C 2p": 7, "O 2p": 4, "the rest": 5}, "states_at_the_fermi_level_per_eV_per_atom_of_its_element": {"Zr 4d": 0.41, "C 2p": 0.071, "O 2p": 0.065}}, "ground_state": {"method": "r²SCAN", "program": "our DFT code", "energy_above_hull_meV_per_atom": 0, "magnetic_order": "none"}, "notes_on_the_results": {"notes": ["Within 1.5 eV of the Fermi level the density of states, per eV and atom and averaged over about 0.1 eV, is highest (0.54) at +1.40 eV. Within 1.5 eV of the Fermi level it is lowest (0.23) at −0.25 eV."]}, "run_times": {"this_property": ["Our DFT code, r²SCAN single point with density of states (11 atoms, 448 k-points, 2,352-point k-mesh for the density of states): 35 s on 16 vCPUs (AMD EPYC)."]}}